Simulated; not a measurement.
{"material": "amorphous Si₅₁Ca₃₉B₁₀ oxynitride with 18% N", "nominal_atomic_percent": {"B": 4.11, "Ca": 16.04, "N": 10.6, "O": 48.27, "Si": 20.98}, "how_its_cells_were_made": "The learned potential PET-MAD-S 1.6 cooled 6 melts of about 97 atoms (starting temperature 4100 to 4500 K) at 110 to 120 K/ps, with its pressure corrected to DFT's, to 45% of their starting temperature, and then to 300 K in a few ps. VASP, in r²SCAN+rVV10 without spin, then relaxed each glass's atoms and volume at 0 K. Springs kept the hot anions from pairing. So fast a quench leaves more disorder than a real glass has, and the composition may really crystallise or unmix.", "caution": "Some of these results are doubtful; see the notes after them.", "cells": 6, "density": {"method": "The volume that VASP's r²SCAN+rVV10 gave after the learned potential's quench.", "known_error": "It was 4% from the measured density (root mean square) in 45 oxide glasses and dense films.", "g_per_cm3": 2.72}, "thermal_conductivity": {"method": "Calculated by the harmonic theory of Allen and Feldman, in r²SCAN+rVV10 without spin, by our plane-wave PAW DFT code. That relaxed each cell's atoms again at its volume, to 0.003 eV/Å, and found its force constants by perturbation theory, at 500 eV and Γ. They were interpolated to 4×4×4 wavevectors, with the long-ranged forces of the Born charges. A mode's diffusivity sums its couplings to the others by the heat flux, and we gave that sum's delta function a Gaussian's standard deviation of 1.3 to 1.4 meV, which is four spacings of the lower half of the modes. The modes have Bose–Einstein statistics, and the structure is frozen at every temperature. Anharmonicity, the long free paths of sound waves, any electrons' heat and a film's interfaces are left out.", "known_error": "It usually reads low, and it failed its check on films. For about 55 bulk oxide glasses at room temperature, it gave a median 0.8 of the measured value, and 0.65 to 1.1 for eight in ten. About a quarter of those were measured as diffusivities, which we multiplied by our own heat capacities. For 19 oxide and nitride films the median was 0.8 too, but that range was 0.5 to 1.6, and it predicted the changes between one laboratory's films no better than assuming none. In–Zn and In–Ga–Zn oxides read 0.45 to 0.75, and no oxide of Hf or Zr could be checked. Other temperatures are nearly unchecked, and the cold values can be much lower still, as Si₃N₄'s was at 100 K.", "numerical_tests": "In tests on three to fourteen oxide cells each, other k-points, a higher cutoff or HSE06 moved the value at 300 K by under 2%. Twice the atoms moved Al₂O₃'s by 2%, and SiO₂'s by −1 ± 8%. VASP's force constants, with our own sum, agreed within 3% in two cells.", "at_300_k_w_per_m_k": 0.812, "its_standard_error_over_the_cells": 0.02, "by_cell_at_300_k_w_per_m_k": {"1": 0.812, "2": 0.862, "3": 0.856, "4": 0.804, "5": 0.791, "6": 0.748}, "thermal_diffusivity_at_300_k_mm2_per_s": 0.405, "by_temperature_w_per_m_k": {"100 K": 0.438, "150 K": 0.595, "200 K": 0.695, "250 K": 0.763, "300 K": 0.812, "400 K": 0.877, "500 K": 0.916, "600 K": 0.942}}, "minimum_thermal_conductivity": {"method": "Cahill and Pohl's formula, for comparison, with the speeds of sound from Voigt's averages of VASP's r²SCAN+rVV10 elastic constants. For those a learned potential proposed how the ions follow a strain.", "known_error": "For about 75 oxides and nitrides, the value at 300 K was a median 1.0 times the measured one, and 0.7 to 1.6 for eight in ten. Such cells' Young's moduli average about a fifth under the measured ones, so the speeds are probably a tenth low.", "longitudinal_and_transverse_speeds_km_per_s": [6.06, 3.29], "at_300_k_w_per_m_k": 1.1, "at_high_temperature_w_per_m_k": 1.2}, "thermodynamics": {"method": "Our harmonic sums over the same r²SCAN+rVV10 modes of our DFT code, at constant volume.", "known_error": "They weren't checked against measurements. They leave out anharmonicity, expansion, the glass transition and the configurational entropy.", "heat_capacity_j_per_g_k": {"100 K": 0.283, "150 K": 0.437, "200 K": 0.559, "250 K": 0.657, "300 K": 0.736, "400 K": 0.852, "500 K": 0.928, "600 K": 0.979}, "vibrational_entropy_at_300_k_j_per_k_and_mole_of_atoms": 16.0, "zero_point_energy_mev_per_atom": 92.6}, "vibrations": {"method": "Our sums over the same harmonic r²SCAN+rVV10 modes and Allen–Feldman diffusivities of our DFT code, with the cells pooled. A participation ratio is 1 where all atoms share a mode's energy equally.", "known_error": "They weren't checked against measurements. In four cells of various glasses, VASP's wavenumbers agreed within about 5 cm⁻¹ (root mean square). So small a cell describes the lowest band poorly, and overstates a localised mode's participation ratio.", "columns": ["per cent of the modes", "their mean diffusivity in mm²/s", "per cent of the conductivity at 300 K", "their mean participation ratio at Γ", "per cent of the infrared intensity at Γ, by the Born charges of every cell"], "by_wavenumber_per_cm": {"0 to 100": [5.8, 0.826, 18.1, 0.35, 0.6], "100 to 200": [15.3, 0.584, 32.6, 0.37, 3.0], "200 to 300": [15.6, 0.439, 23.3, 0.4, 6.7], "300 to 400": [12.6, 0.299, 11.4, 0.42, 6.1], "400 to 500": [11.1, 0.251, 7.4, 0.4, 8.5], "500 to 600": [7.6, 0.18, 3.1, 0.3, 5.4], "600 to 700": [4.4, 0.109, 0.9, 0.22, 2.8], "700 to 800": [5.0, 0.113, 0.8, 0.18, 5.8], "800 to 900": [4.6, 0.095, 0.5, 0.14, 11.9], "900 to 1000": [7.3, 0.146, 0.9, 0.15, 19.1], "1000 to 1100": [6.0, 0.203, 0.8, 0.15, 15.3], "1100 to 1200": [2.7, 0.139, 0.2, 0.07, 5.9], "1200 to 1300": [0.7, 0.067, 0.0, 0.03, 1.7], "1300 to 1400": [0.7, 0.038, 0.0, 0.03, 2.8], "1400 to 1500": [0.2, 0.074, 0.0, 0.02, 1.2], "1500 to 1600": [0.1, 0.016, 0.0, 0.02, 0.2], "1800 to 1900": [0.2, 0.039, 0.0, 0.02, 1.6], "1900 to 2000": [0.2, 0.036, 0.0, 0.02, 1.3]}}, "dielectric_response": {"method": "Perturbation theory in r²SCAN+rVV10 by our DFT code, on a shifted 2×2×2 mesh, with the ions' part from the harmonic modes at Γ. One soft mode can dominate that part in a cell, so these are medians over every cell.", "known_error": "These weren't themselves checked against measurements. In 356 oxide cells both constants were a median 2% above those of a method in VASP, whose static constant erred by about 25% against measured oxides. That one was 1.6 to 1.8 times too high for five of nine films with much La or Zr, and only 0.4 to 0.6 of the four highest measured constants, those of Nb₂O₅, SrTa₂O₆, LaLuO₃ and a bismuth borate.", "electronic_dielectric_constant": 2.83, "static_dielectric_constant": 8.3, "mean_born_charges_e": {"B": 1.91, "Ca": 2.37, "N": -2.08, "O": -1.82, "Si": 3.07}}, "notes_on_the_results": {"caution": ["In these cells, as last relaxed in r²SCAN+rVV10 by our DFT code, boron has only two neighbours within 2 Å at 7 of 24 sites. The learned potential's fast quench often leaves such atoms, which a real glass needn't have. In r²SCAN+rVV10, cells with them typically have a harmonic mode at 1,800 to 2,100 cm⁻¹, which cells without them lack."]}, "run_times": ["r²SCAN+rVV10 relaxation, perturbation theory with a field and Allen–Feldman sums in our DFT code, 6 runs (95 to 102 atoms): 330 to 467 s each on 16 vCPUs (AMD EPYC)."]}